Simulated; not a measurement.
{"formula": "Ag2MgGaS4", "space_group": "I-4", "property": "magnetic ground state among collinear orders", "method": {"name": "r²SCAN", "program": "dft", "known_error": "On metals with no moment on V to Ni or in an f shell in our tests, it told rightly whether a magnet has a net moment or is an antiferromagnet in 4 of 7, gave moments to 7 of 18 that have no magnetic order, and made weak magnets' moments several times too large. Its competing phases and elements may have used any of our builds. Put on one zero, their energies agreed within 0.13 meV per atom in nine of ten, but about one magnetic run in fifty ended in another state."}, "notes": ["The moments are spins alone, and a site's is that within a sphere whose radius is about 0.4 of its atom's shortest bond.", "A label such as Ag1 counts that element's sites, in the structure's order."], "caution": "Some of these results are doubtful; see the notes after them.", "structure": {"cell": {"a": 5.734, "c": 10.816}, "sites": [["Ag", "2a", 0, 0, 0], ["Ag", "2c", 0, 0.5, 0.25], ["Mg", "2b", 0, 0, 0.5], ["Ga", "2d", 0, 0.5, 0.75], ["S", "8g", 0.227, 0.2637, 0.6308]], "relaxed_in": "r²SCAN", "starting_structure": "a calculated one from the Alexandria database"}, "values": {"magnetic_order": "ferromagnetic", "kind_of_order_is_decided_in_this_method": false, "net_moment_μB_per_formula_unit": 0.53, "magnetisation_T": 0.034, "site_moments_μB": {"Ag1": 0.07, "Ag2": 0.08, "S": 0.06}, "spin_polarisation_at_fermi_level_percent": -15, "list_of_orders": [{"order": "parallel spins", "energy_meV_per_magnetic_atom": 0}, {"order": "no moments", "energy_meV_per_magnetic_atom": 2.3}]}, "ground_state": {"method": "r²SCAN", "program": "dft", "energy_above_hull_meV_per_atom": 89}, "notes_on_the_results": {"notes": ["By their coarse meshes of k-points, the list's energies can be several meV off.", "The polarisation is averaged over about 0.1 eV, and is negative since it favours the minority spin.", "The magnetic order is undecided, since the lowest states are too close to rank with confidence. One of them has no moments, and the values are for another. DFT often gives a metal weak moments that the real one lacks, so this one's may not be real.", "No state is clearly lower than this one, of those found from seven collinear starts. The list's distances and energies, per Ag, are from rougher runs with fewer k-points, on the structure relaxed from parallel spins. With the full k-points, and relaxed only where that promised a gain, the best other state lies 0.3 meV per Ag higher. One rougher run, whose opposed spins are slight within the atomic spheres, ended 0.6 meV per Ag above parallel spins, and isn't counted among the other states.", "It isn't a half-metal: the majority spin has a gap of 2.16 eV, but the Fermi level lies 0.21 eV below it."]}}